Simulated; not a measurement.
{"film": "amorphous Ga–Zn oxide (Ga:Zn = 1:2)", "defect": "one added H", "method": "Plane-wave PAW DFT in VASP 6.6.1, with the potentials In_d, Ga_d_GW, Zn, O and H, at 450 eV, in a periodic amorphous cell of about 72 metal atoms, made self-consistent at the one k-point (¼, ¼, ¼). Each run begins with a rough one in PBEsol, which in a charged cell gives a BRMIX warning, as it starts from neutral atoms. Every run is a single point at a structure that r²SCAN relaxed in our DFT code, in a cell that a learned potential had quenched. A defect's structure is a minimum from a search about one site. It needn't be the lowest there, nor its charge the stable one. The cell has one defect for about 100 O, and a uniform background cancels any charge. Its O are matched to the perfect film's by the least movement, which also names any vacant site, and a distance from the defect is from the nearest of that site and its H. r²SCAN and LAK are meta-GGAs, and HSE06 is a screened hybrid. A shift is a core electron's binding energy, as XPS sees it, less its element's mean in the perfect cell. An initial-state shift has no hole, and is that of the depth of r²SCAN's 1s level, for the metals too. A shift with the hole comes from the cost in total energy of taking an electron from one atom's O 1s, In 3d, Ga 2p or Zn 2p shell and out of the cell, while the valence electrons relax, without spin, and the atoms and the other core electrons are held. That cost less the 1s level's depth is set against its mean over eight O, or two atoms of that metal, drawn at random from the perfect cell, and the difference is added to the initial-state shift. A defect's cell is aligned with the perfect one on the levels of the half of the atoms that lie furthest from the defect. The atoms described are any hydroxyl's O, the nearest metal to any H on metal and, where electrons are trapped, the nearby metal or pair of metals whose spheres gain most s electrons in r²SCAN. Beside an H, those must also match the metals that hold the electrons in our DFT code. If that leaves no O or no metal, the most changed one is added, which is that within 4 Å whose 1s level the defect moves most, up or down. In, Ga and Zn count as bonded to O within 2.65, 2.35 and 2.5 Å, and to H within 2.45, 2.2 and 2.25, and H to O within 1.3.", "film's_making": "The film is modelled by 7 cubic, periodic and stoichiometric cells of 156 atoms, with no surface and no hydrogen of their own. A learned potential cooled each from a melt, at 30 K/ps from 1,900 to 700 K, at no pressure. Most compositions were cooled more slowly, but those like this one then tend to crystallise. 1 more of this film's cells was dropped for beginning to crystallise. r²SCAN relaxed the cells to zero pressure, though a cube keeps a shear stress of about 1 GPa, and aged them: it put a vacancy (neutral, and +2) or a proton at each O, or a hydride beside each metal atom, relaxed, undid that and relaxed again, and kept any form that was over 0.04 eV lower with no O–O or metal–metal bond. A wider search can still find lower ones. A sputtered or ALD film isn't made so, and its structure may differ.", "known_errors": "An initial-state shift can have the wrong sign beside a defect: in our first 450 or so defects, r²SCAN's hole added 0.4 to 1.0 eV at a hydroxyl, and took 0.3 to 1.0 eV from a metal with trapped electrons, 0.2 ± 0.1 from a hydride's metal and 0.1 ± 0.2 from an O beside a vacancy. Beside a charged defect that was alone, with no free carriers, the shifts would be roughly 0.2 eV higher for each positive charge and lower for each negative one, which can be 100% of them, and that isn't added. The few drawn atoms leave the zero of the shifts with a hole unsure by about 0.04 eV, or 8% of a shift of 0.5 eV. In five defects' cells, a cutoff of 600 eV or four k-points moved r²SCAN's shifts by at most 0.01 eV, or 2% of their mean size. Between gases, such shifts were within about 5% of those of PySCF with all electrons, though each metal had only two or three gases. No larger cell was tried, and no second code has repeated a film.", "lab_check": "Against hydroxyls' measured O 1s shifts in eight crystalline hydroxides and oxyhydroxides, r²SCAN's were 14% (0.16 eV) off on average, mostly too small, which passes our bar of 25%. LAK's and HSE06's were 12% off. In amorphous InGaZnO₄, ZnGa₂O₄ and ZnAl₂O₄, seven separations of O 1s from a metal's line, less the same in that metal's own oxide, were 92% (0.23 eV) off in r²SCAN, which misses that bar, though the sources themselves scatter by 0.1 to 0.3 eV. The shifts of metal–metal bonds in GaSe and InSe had the right sign and were 33% too small, but are too few for a test. No shift at a vacancy or a hydride was checked.", "series": "XPS shifts: added H atoms in amorphous Ga–Zn oxide (Ga:Zn = 1:2)", "cell": {"name": "cell 7, site 140", "atoms_with_no_defect": "Ga24 Zn48 O84", "side_Å": 12.62, "film's_density_g/cm³": 5.14}, "charge": "−1", "hydrogen_is": "H on metal", "atoms_within_4_Å_of_the_defect_or_described_below,_by_their_numbers_in_this_cell,_xyz_in_Å": "H 156: 0.00 0.00 0.00; Ga 13: 1.37 0.80 -0.49; Zn 24: -0.70 0.05 1.52; O 79: 2.10 0.49 1.39; O 112: 1.60 -0.29 -2.02; O 140: -0.78 -2.40 -0.72; Ga 9: -2.23 -1.34 -0.42; O 105: -2.34 0.22 -1.42; O 109: -1.61 1.77 1.42; O 151: 0.78 2.44 -1.17; Zn 71: 0.45 -1.87 -2.14; O 82: -2.40 -1.02 1.38; O 143: 0.06 -0.71 3.10; Zn 43: -2.76 1.71 -0.23; Zn 28: 2.84 -1.31 1.22; Zn 25: -0.01 -3.55 0.56; O 115: 1.78 -2.88 1.30; O 132: 3.26 1.55 -0.66; Zn 33: 1.43 0.69 3.32; Ga 18: -0.38 3.82 -0.84; Zn 45: 0.73 -2.51 2.99", "about_this_form": ["This form came from a search for H on metal, which usually isn't the lowest at this charge: in r²SCAN a hydroxyl beside a metal–metal bond is often lower."], "atoms": [{"line": "O 1s of atom 79", "is": "the most changed O within 4 Å", "neighbours_(and_how_many_O_each_metal_has)": "Zn at 1.95 Å (4 O), Zn at 2.00 Å (4 O), Ga at 2.04 Å (4 O), Zn at 2.05 Å (4 O)", "from_the_defect_Å": 2.57, "in_the_perfect_film": "Ga at 1.81 Å (4 O), Zn at 1.92 Å (4 O), Zn at 1.93 Å (4 O)", "moved_from_there_Å": 1.13, "initial-state_shift_in_r²SCAN_eV": 0.14, "of_which_the_change_from_the_perfect_film_eV": 0.44, "shift_with_the_hole_eV": {"r²SCAN": -0.01, "LAK": 0.0, "HSE06": -0.02}}, {"line": "Ga 2p of atom 13", "is": "the nearest metal to an H on metal", "neighbours": "O at 1.87, 1.90, 2.04 and 2.04 Å; H at 1.66 Å; nearest metal Zn at 2.96 Å", "from_the_defect_Å": 1.66, "in_the_perfect_film": "O at 1.81, 1.81, 1.87 and 1.88 Å; nearest metal Ga at 3.04 Å", "moved_from_there_Å": 0.35, "initial-state_shift_in_r²SCAN_eV": 0.37, "of_which_the_change_from_the_perfect_film_eV": 0.68, "shift_with_the_hole_eV": {"r²SCAN": 0.13, "LAK": 0.18, "HSE06": 0.14}}], "other_atoms_within_4_Å": {"columns": "the atom (and its neighbours), its distance from the defect in Å, its initial-state shift in r²SCAN, and the change in that from the perfect film, in eV", "rows": ["Zn 24 (3 O and 1 H, was 4 O) 1.68 0.40 0.81", "O 112 (GaZn2) 2.59 -0.01 -0.14", "O 140 (GaZn2) 2.62 -0.25 -0.05", "Ga 9 (4 O) 2.63 -0.37 0.11", "O 105 (GaZn2) 2.75 -0.10 0.04", "O 109 (GaZn3, was GaZn2) 2.78 -0.35 0.15", "O 151 (Ga2Zn) 2.82 -0.07 0.07", "Zn 71 (4 O) 2.87 -0.12 -0.01", "O 82 (GaZn2) 2.95 -0.40 0.13", "O 143 (Zn4) 3.18 0.01 0.18", "Zn 43 (4 O) 3.26 0.12 0.05", "Zn 28 (4 O) 3.36 -0.04 0.15", "Zn 25 (4 O) 3.60 -0.02 0.06", "O 115 (Zn4) 3.62 -0.29 0.14", "O 132 (Ga2Zn2, was Ga2Zn) 3.67 0.33 0.33", "Zn 33 (4 O, was 3 O) 3.68 -0.13 -0.55", "Ga 18 (4 O) 3.93 0.35 -0.10", "Zn 45 (4 O) 3.97 -0.19 0.01"]}, "initial-state_shifts_in_r²SCAN_of_the_cell's_84_O": {"mean_change_from_the_perfect_film_of_the_10_within_4_Å_eV": 0.13, "greatest_eV": {"here": 1.13, "at_the_same_sites_in_the_perfect_film": 1.23}, "number_over_+0.8_eV": {"here": 1, "at_the_same_sites_in_the_perfect_film": 1}}, "rough_addition_to_the_shifts_beside_the_defect_if_it_were_alone,_with_no_background_or_free_carriers,_as_a_point_charge_in_the_film's_calculated_static_permittivity_eV": -0.25, "mean_seconds_for_one_hole_on_16_vCPUs,_with_the_last_two_starting_from_r²SCAN's_orbitals": {"the start in PBEsol": 231, "r²SCAN": 277, "LAK": 322, "HSE06": 2726}, "run_times": ["r²SCAN ground state, with core levels and field gradients, in VASP, 2 runs (156 to 157 atoms): 470 to 525 s each on 16 vCPUs (AMD EPYC).", "single points with a core hole in r²SCAN, then LAK, then HSE06, in VASP, 2 runs (157 atoms): 3,182 to 3,934 s each on 16 vCPUs (AMD EPYC).", "LAK ground state, with core levels and field gradients, in VASP (157 atoms): 478 s on 16 vCPUs (Intel Xeon).", "HSE06 ground state, with core levels and field gradients, in VASP (157 atoms): 2,464 s on 16 vCPUs (AMD EPYC)."]}